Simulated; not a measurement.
{"formula": "Sc4Co2CuGa", "space_group": "R-3m", "property": "magnetic ground state among collinear orders", "method": {"name": "r²SCAN", "program": "dft", "known_error": "On metals of V to Ni other than oxides and halides in our tests, it told rightly whether a magnet has a net moment or is an antiferromagnet in 82 of 96, made strong magnets' net moments 14% too large on average, and gave moments to 13 of 22 that have no magnetic order. Its competing phases and elements may have used any of our builds. Put on one zero, their energies agreed within 0.13 meV per atom in nine of ten, but about one magnetic run in fifty ended in another state."}, "notes": ["The moments are spins alone, and a site's is that within a sphere whose radius is about 0.4 of its atom's shortest bond.", "A label such as Sc1 counts that element's sites, in the structure's order.", "Moments that are too large can reverse the polarisation's sign, as they do in iron.", "r²SCAN puts the magnetic metals Cr, Fe and Co too low in energy beside many of their compounds, so one that has been made can seem unstable, most of all where that element is among its competing phases.", "In our tests r²SCAN made most magnetic metals' net moments too large, a few by over half. A weak moment can be several times too large, and even a large one may not be real."], "caution": "Some of these results are doubtful; see the notes after them.", "values": {"magnetic_order": "ferromagnetic", "kind_of_order_is_decided_in_this_method": true, "net_moment_μB_per_formula_unit": 1.33, "magnetisation_T": 0.12, "site_moments_μB": {"Sc1": -0.2, "Sc2": -0.21, "Co": 1.52, "Cu": -0.04, "Ga": 0.03}, "spin_polarisation_at_fermi_level_percent": -1, "list_of_orders": [{"order": "parallel spins", "energy_meV_per_magnetic_atom": 0}, {"order": "spins opposed in all of the Co–Co pairs at 4.51 Å and none at 4.64 Å", "energy_meV_per_magnetic_atom": 17.7}, {"order": "spins opposed in 1/3 of the Co–Co pairs at 4.51 Å and 2/3 at 4.64 Å", "energy_meV_per_magnetic_atom": 33}, {"order": "spins opposed in all of the Co–Co pairs at 4.51 Å and all at 4.64 Å", "energy_meV_per_magnetic_atom": 40}]}, "structure": {"cell": {"a": 4.565, "c": 22.416}, "sites": [["Sc", "6c", 0, 0, 0.1227], ["Sc", "6c", 0, 0, 0.3732], ["Co", "6c", 0, 0, 0.2483], ["Cu", "3a", 0, 0, 0], ["Ga", "3b", 0, 0, 0.5]], "relaxed_in": "r²SCAN", "starting_structure": "a calculated one from the Alexandria database"}, "ground_state": {"method": "r²SCAN", "program": "dft", "energy_above_hull_meV_per_atom": 29}, "notes_on_the_results": {"notes": ["By their coarse meshes of k-points, the list's energies can be several meV off.", "The polarisation is averaged over about 0.1 eV, and is negative since it favours the minority spin.", "This is the lowest state found from nine collinear starts. The list's distances and energies, per Co, are from rougher runs with fewer k-points, on the structure relaxed from parallel spins. With the two compared states relaxed and with the full k-points, the best other state of short period (spins opposed in all of the pairs at 4.51 Å and all at 4.64 Å) lies 37 meV per Co higher. An order that turns over less often, as with two layers up and two down, or unevenly, as with one spin in four, lies closer to parallel spins, at +17.0 meV per Co with the full k-points, but isn't counted as the best other state. At least one more order whose period is longer than the shortest in its direction lies closer too, and isn't counted either. The list leaves out further states, from +49 up."]}}